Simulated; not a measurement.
{"formula": "ZnMn2O4", "space_group": "I4_1/amd", "property": "Bader charges", "method": {"name": "r²SCAN+U (U = 1.7 eV on Mn), with Bader's analysis of the density", "program": "our DFT code", "known_error": "In our tests on over 100 crystals, our DFT code's and VASP's mean charges of an element differed by 0.01 e in the median, and by about 0.3 e at most, in perchlorates, where our DFT code's match a calculation with all the electrons."}, "notes": ["A Bader charge is not an oxidation state: in a salt it's usually smaller, and in an alloy it also counts how the atoms share the space.", "Our own script averages the atoms' charges, and gives any maximum of the density on a bond between two like atoms of a non-metal or metalloid to those atoms.", "The remaining notes are on the crystal's structure and ground state.", "In our tests on oxides, the gap in r²SCAN with a U missed measured ones by 0.5 eV on average, and was about as often too wide as too narrow.", "r²SCAN+U can choose the wrong magnetic order, or give one to a crystal that really has none."], "caution": "The crystal's structure or ground state is in some doubt; see the notes after the results.", "structure": {"origin_choice": 2, "cell": {"a": 5.721, "c": 9.265}, "sites": [["Zn", "4a", 0, 0.75, 0.125], ["Mn", "8d", 0, 0, 0.5], ["O", "16h", 0, 0.0237, 0.2546]], "relaxed_in": "r²SCAN+U (U = 1.7 eV on Mn)", "starting_structure": "a calculated one from the Materials Project"}, "values": {"mean_charges_e": {"Zn": 1.35, "Mn": 1.81, "O": -1.24}, "mean_basin_volumes_Å3": {"Zn": 10.8, "Mn": 7.9, "O": 12.3}}, "ground_state": {"method": "r²SCAN+U", "program": "our DFT code", "energy_above_hull_meV_per_atom": 0, "magnetic_order": "antiferromagnetic"}, "notes_on_the_results": {"notes": ["The remaining notes are on the crystal's structure and ground state.", "The crystal's relaxation began in space group C2/m with 14 atoms in the primitive cell, and ended within 0.03 Å of the higher symmetry of space group I4_1/amd.", "In its magnetic order, a distortion strains the crystal by up to 0.4%, which is averaged out in the structure that is given."]}, "run_times": {"this_property": ["Our DFT code, r²SCAN+U single point with Bader charges (14 atoms, 245 k-points, spin-polarised): 20 s on 16 vCPUs (AMD EPYC)."]}}